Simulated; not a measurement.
{"formula": "TaAl14", "space_group": "P4_2/mnm", "property": "optical response and colour of a metal", "method": {"name": "r²SCAN", "program": "dft", "known_error": "In our tests on 21 metals, its reflectance near 633 nm missed the measured one by 4 percentage points in the median, but by 19 to 28 in copper, TiN and AuAl₂, and in an earlier test by 38 in VN."}, "notes": ["The spectrum is that of independent particles, without local fields or spin–orbit coupling. The free electrons' damping isn't calculated, but taken as 0.1 eV. The transitions between bands are smeared by 0.1 eV, and their lifetimes, which would smooth peaks and dips, are left out.", "A reflectance is a flat surface's at normal incidence, and the colour is that of its mirror reflection in daylight. They and ε are means over polarisations. The film is free-standing and has that mean ε, and the sunlight is AM1.5G. The sphere is far smaller than the wavelength, and a value for a range is a mean over photon energy. The dip is the lowest clear local minimum from 390 to 750 nm, and its place is only rough.", "The lowest plasmon is taken as the first energy at which ε₁ rises through zero with an ε₂ under 2, or under 5 if that zero is sharp. The strongest peak of energy loss can lie far higher. Over 8 eV ε₁ often grazes zero, so the plasmon can be many eV wide, and another zero could have counted. Its energy hasn't been tested against measurement."], "values": {"unscreened_plasma_energy_of_free_electrons_eV": 4.78, "least_unscreened_plasma_energy_over_polarisations_eV": 4.16, "polarisation_of_plasmon_and_onset": "along c", "lowest_plasmon_eV": 16.49, "interband_onset_eV": null, "reflectance_percent": {"450 nm": 78, "550 nm": 77, "633 nm": 77, "650 nm": 78}, "permittivity_at_633_nm": {"ε1": -29, "ε2": 43}, "dip_in_reflectance": {"wavelength_nm": 530, "reflectance_percent": 77}, "interband_ε2": {"0.5 eV": 214, "0.75 eV": 128, "1 eV": 103, "1.25 eV": 78, "1.5 eV": 58, "2 eV": 41, "3 eV": 19, "5 eV": 3.9}, "plasmonic_quality_−ε1/ε2_at_633_nm": 0.67, "colour_CIELAB": {"L*": 90, "a*": 1, "b*": -1, "C*": 1}, "sunlight_absorbed_by_an_opaque_piece_percent": 21, "daylight_through_a_10_nm_film_percent": 8, "width_of_hyperbolic_range_eV": 0.0, "absorption_of_a_small_sphere_in_water_um2_per_um3": {"400 to 700 nm": 5.7, "700 to 1350 nm": 1.7}, "mean_interband_ε2_from_800_to_2500_nm": 108}, "structure": {"cell": {"a": 9.685, "c": 5.224}, "sites": [["Ta", "2a", 0, 0, 0], ["Al", "4f", 0.4034, 0.4034, 0], ["Al", "8i", 0.0746, 0.7309, 0], ["Al", "8i", 0.1298, 0.4563, 0], ["Al", "8j", 0.1756, 0.1756, 0.2503]], "relaxed_in": "r²SCAN", "starting_structure": "a calculated one from the Open Quantum Materials Database"}, "ground_state": {"method": "r²SCAN", "program": "dft", "energy_above_hull_meV_per_atom": 106, "magnetic_order": "none"}, "notes_on_the_results": {"notes": ["The free electrons' plasma energy is 4.78 eV (4.2 across c and 5.8 along c). The plasmon is given for light polarised along c, where the crystal conducts best. With the transitions between bands, the lowest plasmon lies at 16.49 eV, where that polarisation's ε₁ rises through zero and ε₂, with the free electrons' part, is 0.08.", "For light polarised along c, the ε₂ of the transitions between bands is already over 1 at 0.3 eV, the lowest energy that is looked at, so no onset is given. A clear window, in which it stays under 1 just above the plasmon, is looked for only where the plasmon lies under 5 eV.", "The absorption of a small sphere of it in water has no strong, clear peak between 0.5 and 5 eV, but rises to 38 μm² per μm³ by 5 eV. The sphere's plasmon needs ε₁ near −3.5 and a small ε₂."]}, "run_times": {"this_property": ["r²SCAN single point with independent-particle optics (30 atoms, 160 k-points, 80-point k-mesh for the optics, 216 bands, k·p interpolation between the k-points): 45 s on 16 vCPUs (Intel Xeon)."]}}